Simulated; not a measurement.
{"formula": "PaOCl", "space_group": "R-3m", "property": "Bader charges", "method": {"name": "r²SCAN+rVV10, with Bader's analysis of the density", "program": "our DFT code", "known_error": "In our tests on over 100 crystals, our DFT code's and VASP's mean charges of an element differed by 0.01 e in the median, and by about 0.3 e at most, in perchlorates, where our DFT code's match a calculation with all the electrons."}, "notes": ["A Bader charge is not an oxidation state: in a salt it's usually smaller, and in an alloy it also counts how the atoms share the space.", "Our own script averages the atoms' charges, and gives any maximum of the density on a bond between two like atoms of a non-metal or metalloid to those atoms.", "The values leave out spin–orbit coupling.", "The remaining notes are on the crystal's structure and ground state.", "Few compounds of Pa have been made, so a missing competing phase is likelier than usual.", "A partly filled 5f shell has several states in r²SCAN, and a calculation can end in one that is up to 0.1 eV per atom above the lowest, with another gap and another ranking of the magnetic orders.", "r²SCAN puts the filled 5f levels of protactinium too high and the empty ones too low, so the real gap may be much wider than r²SCAN's, as it was by 1.5 to 2 eV in our tests of three dioxides.", "The ground state's two gaps alone don't show whether spin–orbit coupling has inverted the bands.", "r²SCAN+rVV10 can choose the wrong magnetic order, or give one to a crystal that really has none."], "caution": "The crystal's structure or ground state is in some doubt; see the notes after the results.", "structure": {"cell": {"a": 3.915, "c": 28.01}, "sites": [["Pa", "6c", 0, 0, 0.215], ["O", "6c", 0, 0, 0.1298], ["Cl", "6c", 0, 0, 0.3846]], "relaxed_in": "r²SCAN+rVV10", "starting_structure": "a calculated one from the Alexandria database"}, "values": {"mean_charges_e": {"Pa": 2.13, "O": -1.39, "Cl": -0.72}, "mean_basin_volumes_Å3": {"Pa": 20.3, "O": 11.4, "Cl": 29.9}}, "ground_state": {"method": "r²SCAN+rVV10", "program": "our DFT code", "energy_above_hull_meV_per_atom": 34, "magnetic_order": "antiferromagnetic"}, "notes_on_the_results": {"notes": ["The remaining notes are on the crystal's structure and ground state.", "Learned potentials relaxed some other structures of this formula and put them higher, and DFT didn't calculate them, so one may still be lower.", "The ground state's moments on protactinium are the spins alone, without the orbital moments that spin–orbit coupling brings. The real moments on protactinium, and their order, may be quite different, or they may vanish.", "In its magnetic order, a distortion strains the crystal by up to 0.5% and shifts atoms by up to 0.06 Å, which is averaged out in the structure that is given."]}, "run_times": {"this_property": ["Our DFT code, r²SCAN+rVV10 single point with Bader charges (24 atoms, 200 k-points, spin-polarised): 3.5 min on 16 vCPUs (Intel Xeon)."]}}